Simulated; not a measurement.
{"formula": "ZrCo4Zn", "space_group": "F-43m", "property": "optical response and colour of a metal", "method": {"name": "r²SCAN", "program": "dft", "known_error": "In our tests on 21 metals, its reflectance near 633 nm missed the measured one by 4 percentage points in the median, but by 19 to 28 in copper, TiN and AuAl₂, and in an earlier test by 38 in VN."}, "notes": ["The spectrum is that of independent particles, without local fields or spin–orbit coupling. The free electrons' damping isn't calculated, but taken as 0.1 eV. The transitions between bands are smeared by 0.1 eV, and their lifetimes, which would smooth peaks and dips, are left out.", "A reflectance is a flat surface's at normal incidence, and the colour is that of its mirror reflection in daylight. They and ε are means over polarisations. The film is free-standing and has that mean ε, and the sunlight is AM1.5G. The sphere is far smaller than the wavelength, and a value for a range is a mean over photon energy.", "These are the figures of the magnetic order that is given, and can change much with that order. The plasma energy and colour can be far off if the moments are false.", "The lowest plasmon is taken as the first energy at which ε₁ rises through zero with an ε₂ under 2, or under 5 if that zero is sharp. The strongest peak of energy loss can lie far higher. Over 8 eV ε₁ often grazes zero, so the plasmon can be many eV wide, and another zero could have counted. Its energy hasn't been tested against measurement.", "The remaining notes are on the crystal's structure and ground state.", "r²SCAN puts the magnetic metals Cr, Fe and Co too low in energy beside many of their compounds, so one that has been made can seem unstable, most of all where that element is among its competing phases.", "r²SCAN can give a metal moments that are too large, or that the real one lacks, and can choose the wrong order."], "values": {"unscreened_plasma_energy_of_free_electrons_eV": 3.76, "lowest_plasmon_eV": 15.58, "interband_onset_eV": null, "reflectance_percent": {"450 nm": 54, "550 nm": 57, "633 nm": 60, "650 nm": 59}, "permittivity_at_633_nm": {"ε1": -3.4, "ε2": 25}, "interband_ε2": {"0.5 eV": 81, "0.75 eV": 71, "1 eV": 55, "1.25 eV": 36, "1.5 eV": 24, "2 eV": 23, "3 eV": 16, "5 eV": 9.6}, "plasmonic_quality_−ε1/ε2_at_633_nm": 0.14, "colour_CIELAB": {"L*": 80, "a*": 1, "b*": 3, "C*": 3}, "sunlight_absorbed_by_an_opaque_piece_percent": 38, "daylight_through_a_10_nm_film_percent": 21, "absorption_of_a_small_sphere_in_water_um2_per_um3": {"400 to 700 nm": 14, "700 to 1350 nm": 4.5}, "mean_interband_ε2_from_800_to_2500_nm": 52}, "structure": {"cell": {"a": 6.778}, "sites": [["Zr", "4a", 0, 0, 0], ["Co", "16e", 0.6252, 0.6252, 0.6252], ["Zn", "4c", 0.25, 0.25, 0.25]], "relaxed_in": "r²SCAN", "starting_structure": "a calculated one, made by putting other elements into a structure from the Materials Project or the Crystallography Open Database and relaxing it with the learned potential PET-OMat"}, "ground_state": {"method": "r²SCAN", "program": "dft", "energy_above_hull_meV_per_atom": 14, "magnetic_order": "ferromagnetic"}, "notes_on_the_results": {"notes": ["With the transitions between bands, the lowest plasmon lies at 15.58 eV, where the mean ε₁ rises through zero and ε₂, with the free electrons' part, is 1.1.", "The mean ε₂ of the transitions between bands is already over 1 at 0.3 eV, the lowest energy that is looked at, so no onset is given. A clear window, in which it stays under 1 just above the plasmon, is looked for only where the plasmon lies under 5 eV.", "The absorption of a small sphere of it in water has no strong, clear peak between 0.5 and 5 eV, but rises to 56 μm² per μm³ by 5 eV. The sphere's plasmon needs ε₁ near −3.5 and a small ε₂."]}, "run_times": {"this_property": ["r²SCAN single point with independent-particle optics (6 atoms, 11×11×11 k-mesh, 51 empty bands, k·p interpolation between the k-points, spin-polarised): 12 min on 4 vCPUs (AMD EPYC)."]}}